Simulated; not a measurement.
{"formula": "Zr11VO24", "space_group": "Pmm2", "property": "effective masses", "method": {"name": "r²SCAN+U without spin–orbit coupling or phonons, as the bare bands' conductivity masses, averaged over each edge's carriers at 300 K", "program": "The DFT code and BoltzTraP2 26.3.1"}, "notes": ["A carrier's mass is the harmonic mean over directions.", "The distance to the next band is the least at one k-point, among the states within 0.1 eV of the edge.", "A density-of-states mass is that of one band with both spins which would hold as many carriers.", "The moments are held in their order, which a real crystal may have lost at 300 K. Another order, even of nearly the same energy, can halve or double a heavy mass.", "Values are capped at 50 mₑ. A heavier mass is only rough, and the interpolation's noise can make it far too light.", "The calculated cell is nearly 6 copies of a smaller one. That folds the bands, so the next band can be the same one, brought from another wavevector.", "These masses can depend strongly on the U, and with the same U two codes differed by a quarter in one of our tests. Real carriers in such a crystal may hop as small polarons, which are left out.", "The remaining notes are on the crystal's structure and ground state.", "r²SCAN+U can choose the wrong magnetic order, or give one to a crystal that really has none.", "A U can give moments to a compound with one d electron that really has none, as it does the metal SrVO₃, and VO₂, whose ions really pair."], "caution": "Some of these results are doubtful; see the notes after them.", "structure": {"cell": {"a": 7.225, "b": 10.686, "c": 5.226}, "sites": [["Zr", "1a", 0, 0, 0], ["Zr", "2f", 0.2555, 0.5, 0.4642], ["Zr", "2g", 0, 0.3344, 0.9618], ["Zr", "2h", 0.5, 0.3257, 0.9707], ["Zr", "4i", 0.2472, 0.1671, 0.4772], ["V", "1c", 0.5, 0, 0.9427], ["O", "1b", 0, 0.5, 0.1656], ["O", "1b", 0, 0.5, 0.6552], ["O", "1d", 0.5, 0.5, 0.1536], ["O", "1d", 0.5, 0.5, 0.6616], ["O", "2e", 0.2094, 0, 0.3048], ["O", "2e", 0.2686, 0, 0.8044], ["O", "2g", 0, 0.1573, 0.6864], ["O", "2g", 0, 0.1771, 0.1804], ["O", "2h", 0.5, 0.1447, 0.1534], ["O", "2h", 0.5, 0.1729, 0.6595], ["O", "4i", 0.2469, 0.333, 0.7689], ["O", "4i", 0.267, 0.3306, 0.2686]], "relaxed_in": "r²SCAN+U (U = 1 eV on V)", "starting_structure": "a calculated one from the Alexandria database"}, "values": {"electron_mass_mₑ": 5.7, "electron_masses_by_direction_mₑ": {"along a": 2.5, "along c": 9.2, "along b": "over 50"}, "electron_density_of_states_mass_mₑ": 3.1, "effective_density_of_conduction_states_at_300_K_per_cm3": 1.3e+20, "distance_to_the_next_conduction_band_of_its_spin_eV": 0.97, "distance_to_the_conduction_bottom_of_the_other_spin_eV": 0.83, "hole_mass_mₑ": 32, "hole_masses_by_direction_mₑ": {"along a": 12, "along c": "over 50", "along b": "over 50"}, "hole_density_of_states_mass_mₑ": 9.7, "effective_density_of_valence_states_at_300_K_per_cm3": 7.6e+20, "distance_to_the_next_valence_band_of_its_spin_eV": 1.27, "distance_to_the_valence_top_of_the_other_spin_eV": 1.25}, "ground_state": {"method": "r²SCAN+U", "program": "dft", "energy_above_hull_meV_per_atom": 40, "magnetic_order": "ferromagnetic", "kind_of_order_is_decided_in_this_method": false}, "notes_on_the_results": {"notes": ["Electrons: 2.47 mₑ along a, 9.16 along c and 65 along b, with a harmonic mean of 5.67. Their density-of-states mass, that of one band with both spins which would hold as many carriers as all their valleys do, is 3.05 mₑ. At the edge's own wavevector, the next band of its spin lies 1.09 eV higher. Among the states within 0.1 eV of the edge, that vertical distance falls to about 0.97 eV. The other spin's edge lies about 0.83 eV higher.", "Holes: 12.1 mₑ along a, 160 along c and 230 along b, with a harmonic mean of 32.1. Their density-of-states mass, that of one band with both spins which would hold as many carriers as all their valleys do, is 9.71 mₑ. At the edge's own wavevector, the next band of its spin lies 1.62 eV lower. Among the states within 0.1 eV of the edge, that vertical distance falls to about 1.27 eV. The other spin's edge lies about 1.25 eV lower.", "The gap of these bands, 1.41 eV, is well under HSE06's, 3.09, but HSE06 can overstate the gaps of such compounds, so either may be the nearer.", "The remaining notes are on the crystal's structure and ground state.", "Another structure of this formula, one from the Materials Project in space group P1, lies 20 meV per atom below the crystal.", "The magnetic order is undecided, since the lowest states are too close to rank with confidence.", "The gap depends on the order: in r²SCAN+U and on the same k-points, another state, with opposed spins and no net moment, has a gap that is 0.10 eV wider."], "on_the_method": {"known_error": "We have no test on magnets or on bands as narrow as its electrons' and holes', whose masses depend strongly on the functional and the U, and whose real carriers often hop as small polarons."}}, "run_times": {"this_property": ["r²SCAN+U single point with band energies, 4 runs (36 atoms, 120 k-points, spin-polarised): from 82 s (bands at 36 k-points) to 5.4 min (bands at 320 k-points) on 16 vCPUs (AMD EPYC), summing to 14 min.", "BoltzTraP2, band interpolation and Boltzmann transport (36 atoms, 2 bands, 132 irreducible k-points): 2 s on 4 vCPUs (AMD EPYC).", "Together these used 3.6 vCPU-hours."]}}